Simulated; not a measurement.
{"formula": "Ba3La2UN6", "space_group": "C2/m", "property": "spin–orbit splittings at the band edges", "method": {"name": "r²SCAN with spin–orbit coupling", "program": "dft", "known_error": "In our tests on 11 semiconductors with no atom heavier than tellurium, r²SCAN's split-off energies were typically 5% under the measured ones (in Carrier and Wei, arXiv:cond-mat/0403409), while its gaps are usually too narrow, and its spin splittings have had only one test against measurement (Sakano et al., arXiv:1205.3005)."}, "notes": ["The bands, and so the gap, were made self-consistent with spin–orbit coupling, with no atom moved.", "The crystal has an inversion, which with time reversal keeps every level twofold, so no band's spins are split.", "Coordinates of k are in the reciprocal axes of the conventional cell.", "The remaining notes are on the crystal's structure and ground state.", "In our tests against measurement, r²SCAN bound U₂N₃ too strongly, by 0.12 to 0.15 eV per atom, though it had UN's formation energy right.", "With spin–orbit coupling a gap in r²SCAN is usually too narrow, so it needn't be nearer the real one than the gap without."], "caution": "The crystal's structure or ground state is in some doubt; see the notes after the results.", "values": {"r²SCAN_gap_without_the_coupling_eV": 0.44, "r²SCAN_gap_with_the_coupling_eV": 0.32, "valence_top_at": "zone-boundary point k = (0.5, 0.5, −0.5)", "conduction_bottom_at": "zone-boundary point k = (0.5, 0.5, −0.5)", "valence_spin_splitting_meV": 0, "valence_spin_splitting_coefficient_α_eV_Å": 0, "conduction_spin_splitting_meV": 0, "conduction_spin_splitting_coefficient_α_eV_Å": 0}, "structure": {"cell": {"a": 6.473, "b": 11.2, "c": 6.706, "beta": 108.18}, "sites": [["Ba", "2a", 0, 0, 0], ["Ba", "4g", 0, 0.3345, 0], ["La", "4h", 0, 0.1662, 0.5], ["U", "2d", 0, 0.5, 0.5], ["N", "4i", 0.2709, 0, 0.7067], ["N", "8j", 0.2075, 0.3569, 0.6893]], "relaxed_in": "r²SCAN", "starting_structure": "a calculated one from the Alexandria database"}, "ground_state": {"method": "r²SCAN", "program": "dft", "energy_above_hull_meV_per_atom": 0, "magnetic_order": "none"}, "notes_on_the_results": {"notes": ["Without the coupling, neither edge is a threefold level that lies clear of the other bands, so no split-off energy is given.", "The remaining notes are on the crystal's structure and ground state.", "In r²SCAN, a gap as narrow as this crystal's is often half the real one, or less."]}, "run_times": {"this_property": ["r²SCAN+SOC single point with band energies (12 atoms, 80 k-points, with a search for the band edges over many further k-points): 39 s on 16 vCPUs (Intel Xeon)."]}}